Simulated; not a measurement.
{"formula": "YMg2Sn2", "space_group": "Cmcm", "property": "relaxed structure and formation energy", "method": {"name": "r²SCAN", "program": "dft", "known_error": "On alloys and other crystals with few anions or none in our tests, it missed measured formation enthalpies by 0.05 eV per atom and volumes by 1.5% on average. Its competing phases and elements may have used any of our builds. Put on one zero, their energies agreed within 0.13 meV per atom in nine of ten, but about one magnetic run in fifty ended in another state."}, "notes": ["A learned potential took the relaxation's first steps, and DFT finished it. No distortion of lower symmetry was looked for, except any that an order of spins or orbitals brings, so the crystal may be unstable against one.", "The values with spin–orbit coupling rest on a further run, with no atom moved. All the others leave it out.", "The hull is built from a list of measured and predicted phases of these elements, in the same method. Most of those were relaxed by a learned potential and then loosely by DFT, which in a few left the potential's cell as it was.", "In our tests the cohesive energies of 22 transition metals missed by 0.4 eV per atom on average, and a compound carries its elements' errors in proportion.", "The states at the Fermi level are averaged over about 0.1 eV.", "A label such as Mg1 counts that element's sites, in the structure's order.", "The formation energy is relative to hcp Y (ferromagnetic in r²SCAN, unlike the real metal; the moments lower that metal by about 40 meV per Y atom), hcp Mg and grey Sn.", "Our list of phases has no other structure of this formula, so none was compared.", "r²SCAN puts grey tin, the reference for Sn, about 0.1 eV per atom too far below white tin, the metal (against the real difference in Mehl et al., arXiv:2010.07168). So a metal's formation energy can be about 0.1 eV too high for each Sn atom, as our fit to measured intermetallics also finds, with a wide scatter. That changes its energy above the hull only where elemental Sn is a competing phase."], "structure": {"cell": {"a": 4.425, "b": 24.997, "c": 4.422}, "sites": [["Y", "4c", 0, 0.1526, 0.25], ["Mg", "4c", 0, 0.5459, 0.25], ["Mg", "4c", 0, 0.9549, 0.25], ["Sn", "4c", 0, 0.3746, 0.25], ["Sn", "4c", 0, 0.7495, 0.25]], "relaxed_in": "r²SCAN", "before_relaxation": {"source": "a calculated one from the Alexandria database", "space_group": "Cmcm", "cell": {"a": 4.421, "b": 24.971, "c": 4.458}, "sites": [["Y", "4c", 0, 0.1518, 0.25], ["Mg", "4c", 0, 0.546, 0.25], ["Mg", "4c", 0, 0.9549, 0.25], ["Sn", "4c", 0, 0.3728, 0.25], ["Sn", "4c", 0, 0.7506, 0.25]]}}, "values": {"formation_energy_eV_per_atom": -0.422, "energy_above_hull_meV_per_atom": 81, "cohesive_energy_eV_per_atom": 3.23, "band_gap_eV": 0.0, "states_at_fermi_level_per_eV_per_atom": 0.3, "unenhanced_sommerfeld_coefficient_mJ_per_K2_per_mol_of_atoms": 0.71, "density_g_per_cm3": 5.09, "volume_Å3_per_atom": 24.46, "magnetic_order": "none", "formation_energy_with_spin_orbit_eV_per_atom": -0.423, "band_gap_with_spin_orbit_eV": 0.0, "states_at_fermi_level_with_spin_orbit_per_eV_per_atom": 0.3, "dimensions_of_bonding": 3, "is_polar": false, "nearest_neighbours_Å": {"Mg–Sn": 2.97, "Sn–Sn": 3.13, "Y–Sn": 3.2}, "neighbours": {"Y": "8 Sn (4 at 3.20, 2 at 3.28 and 2 at 3.30 Å) and 4 Mg (2 at 3.46 and 2 at 3.48 Å)", "Mg1": "2 Sn at 2.97 Å, 8 Mg (4 at 3.13, 2 at 3.17 and 2 at 3.19 Å) and 2 Y at 3.46 Å", "Mg2": "2 Sn at 2.99 Å, 8 Mg (4 at 3.13, 2 at 3.16 and 2 at 3.17 Å) and 2 Y at 3.48 Å", "Sn1": "4 Mg (2 at 2.97 and 2 at 2.99 Å) and 4 Y at 3.20 Å", "Sn2": "4 Sn at 3.13 Å and 4 Y (2 at 3.28 and 2 at 3.30 Å)"}, "lowest_mixture_of_other_formulas": [{"formula": "Mg2Sn", "space_group": "Fm-3m", "share_of_atoms": 0.4, "formation_energy_eV_per_atom": -0.26, "structure_is_from": "the Materials Project"}, {"formula": "YMgSn", "space_group": "I4/mmm", "share_of_atoms": 0.4, "formation_energy_eV_per_atom": -0.678, "structure_is_by_analogy": true}, {"formula": "YSn2", "space_group": "Cmcm", "share_of_atoms": 0.2, "formation_energy_eV_per_atom": -0.639, "structure_is_from": "the Materials Project"}], "energy_above_that_mixture_meV_per_atom": 81}, "notes_on_the_results": {"notes": ["No lower state came from starting with parallel or opposed spins."]}, "run_times": {"relaxation_and_ground_state": ["The learned potential PET-MAD, first guess at the structure, which DFT may not use (10 atoms): 14 s on 4 vCPUs (Intel Xeon).", "r²SCAN single point, 8 runs (10 atoms): from 12 s (128 k-points, light settings) to 46 s (128 k-points, spin-polarised, light settings) on 4 vCPUs (Intel Xeon), summing to 3.2 min.", "r²SCAN single point, 4 runs (20 atoms, spin-polarised, light settings): from 9 s (80 k-points) to 27 s (64 k-points) on 16 vCPUs, summing to 65 s.", "r²SCAN relaxation, 2 runs (10 atoms, 5 steps): 9 s (243 k-points) and 33 s (384 k-points) on 16 vCPUs (AMD EPYC).", "r²SCAN single point with band energies (10 atoms, 243 k-points, bands at 177 k-points): 6 s on 16 vCPUs (AMD EPYC).", "r²SCAN single point with density of states (10 atoms, 100 k-points, 800-point k-mesh for the density of states): 8 s on 16 vCPUs (AMD EPYC).", "r²SCAN+SOC single point with density of states (10 atoms, 100 k-points, 800-point k-mesh for the density of states): 57 s on 16 vCPUs (Intel Xeon).", "Together these used 61 vCPU-minutes."]}}